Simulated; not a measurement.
{"step": "Al(CH3CH(CH2)CH3)(CH3O)* → Al(CH3CH(CH2)CH3)* + CH3O*", "abbreviations": {"CH3CH(CH2)CH3": "isobutyl, C4H9"}, "face": "Al₃Ta(110)", "about": "Part of a network of reactions for the thermal atomic layer deposition of Al3Ta on itself. The slab was cut from the crystal at rev-vdW-DF2's lattice (a = 3.846, c = 8.550 Å), and is 8.1 Å thick, with its lowest 57% of atoms held and Al outermost. In rev-vdW-DF2 it had the lowest surface energy of 23 endings of 9 low-index faces that aren't polar, each in its smallest cell, at chemical potentials midway between those of the film's equilibria with its two neighbouring solids. In rev-vdW-DF2's tests of this slab with Cl, CO and an adatom, a finer k-mesh than the energies' moved an energy of adsorption by up to 0.01 eV (0.7%), a wider cell (where the site was the same) by 0.01 eV (0.6%), and more held layers by 0.04 eV (2.3%), where the percentages are of those energies' mean size.", "method": "Plane-wave PAW DFT in our DFT code. rev-vdW-DF2 made the structures and vibrations, from starts that learned potentials proposed, and r²SCAN+rVV10, optB88-vdW and RPBE are single points on those structures. optB88-vdW is close kin to rev-vdW-DF2, so their agreement shows little, and RPBE has no dispersion, so it binds large fragments too weakly. A star marks what is adsorbed. Each fragment is alone in its cell on a clean face, where a film that grows is crowded and rough. Energies are electronic, with no zero-point energy unless they say so. The slab is Al66Ta18, with its lowest 48 atoms held, in a cell of 1.40 nm² by 27.5 Å, with a dipole correction. Its k-mesh is 2×2 shifted for structures and 3×3 for energies, which are extrapolated from a Gaussian smearing of 0.2 eV. Each energy had a search for lower electronic states. rev-vdW-DF2's also tested for a magnet, and the other methods have spin only where it found one. Wavenumbers are with the slab held still, so by the reduced mass the stretch of a bond to one of its atoms is too low, by up to about half where that atom is much the lighter. Reactants and products are each at their lowest found, and apart, from runs that aren't among those timed here. Atoms count as bonded within 1.22 times the sum of their covalent radii plus 0.1 Å, and hollows of different stacking aren't told apart.", "search": "The learned potential PET-MAD began 18 scans and 40 guesses with the bonds half made, and refined the lowest, which it also tried at 24 other places. Another learned potential climbed from 32 copies of the lowest tops. DFT tried 3 of the lowest paths, and a lower one may exist. Moves between sites and conformers are taken to be faster than the step. One calculator jumped between all these structures, which is the likely cause of any warning on its trajectory's energy.", "known_errors": ["Against 15 barriers of small molecules on Ru, Rh, Ir and NiAl, derived from measurements (three are those of functionals that match molecular beams, one of them RPBE), the mean absolute error was 0.41 eV (46% of the mean size) in rev-vdW-DF2, 0.50 (55%) in r²SCAN+rVV10, 0.35 (39%) in optB88-vdW and 0.16 (18%) in RPBE. On average rev-vdW-DF2 put the 7 from the gas 0.56 eV (77%) too low, the 5 splittings on the surface 0.29 eV (31%) too low and the 3 recombinations 0.28 eV (22%) too high. In rev-vdW-DF2, 29 differences between them of over 0.2 eV (0.87 on average) were 58% off, and 86% had the right sign. So rev-vdW-DF2 missed our pass mark (0.2 eV and 25%, with differences under 50% off and 85% right in sign). RPBE met it. Trends between faces are barely tested. No measured case had a halogen, a precursor or a large ligand, or was on Mo or a silicide.", "In all 26 whole reactions that were checked against tabulated enthalpies (of metal halides, carbonyls and RuO₄), all four methods put the way from the gaseous precursor to the film too far uphill, by a mean 1.6 to 1.9 eV a molecule (47% to 57% of the mean size). Their spread doesn't show this error, and how it's shared among the steps is unknown.", "A random 162 steps were searched again on PET-MAD alone, about three times as hard and from another seed. In rev-vdW-DF2 its top was over 0.1 eV lower (about 14% of a typical barrier) in 24, and that much higher in 11. Only 10 of the lower ones were converged saddles that lead to the products, and those were at most 0.5 eV lower.", "As a test of the program alone, VASP made r²SCAN+rVV10 single points on the same structures for 1099 steps of smaller fragments without spin. Its barriers differed from our DFT code's by a mean 0.004 eV (0.6% of their mean size), and by at most 0.03."], "outcome": "The top is a saddle that was converged on DFT's forces, with a negative curvature along its mode. DFT relaxations from its two sides gave the structures before and after it. Those could stop at 0.05 eV/Å, so either may be a shelf and no true minimum.", "top_above_the_reactants_eV": {"r²SCAN+rVV10": 0.89, "optB88-vdW": 0.81, "RPBE": 0.84}, "reaction_energy_eV": {"rev-vdW-DF2": 0.61, "r²SCAN+rVV10": 0.69, "optB88-vdW": 0.63, "RPBE": 0.55, "range": "0.14 eV, 23% of their mean size (0.08 eV without RPBE)", "signs": "agree"}, "rates": {"about": "By transition-state theory, at kT/h over the highest in free energy of the top and the two sides, with no tunnelling, diffusion or count of equivalent paths. Where two fragments meet, a constant is per site, and is to be multiplied by both coverages. The adsorbate's atoms vibrate harmonically on a rigid slab, with imaginary modes and those under 50 cm⁻¹ raised to that, which understates the entropy of what is loosely bound.", "°C": [200, 300, 400], "forward": {"rev-vdW-DF2_zero_point_change_to_the_top_eV": -0.01, "rev-vdW-DF2_prefactor_over_the_top_at_300_°C_per_s": "1.2e+12", "log10_rate_constant_per_s": {"rev-vdW-DF2": [3.6, 5.1, 6.1], "r²SCAN+rVV10": [2.7, 4.3, 5.5], "optB88-vdW": [3.5, 5.0, 6.1], "RPBE": [3.2, 4.7, 5.8], "range": [0.9, 0.8, 0.6], "range_without_RPBE": [0.9, 0.8, 0.6]}}, "backward": {"rev-vdW-DF2_zero_point_change_to_the_top_eV": 0.0, "rev-vdW-DF2_prefactor_over_the_top_at_300_°C_per_s": "1.2e+12", "log10_rate_constant_per_s": {"rev-vdW-DF2": [10.0, 10.4, 10.6], "r²SCAN+rVV10": [9.9, 10.3, 10.6], "optB88-vdW": [10.1, 10.5, 10.7], "RPBE": [8.9, 9.4, 9.8], "range": [1.2, 1.1, 0.9], "range_without_RPBE": [0.2, 0.2, 0.1]}}}, "in_rev-vdW-DF2": {"apart": {"Al(CH3CH(CH2)CH3)(CH3O)*": "Al to 3 Al and 1 Ta; O to 1 Al", "Al(CH3CH(CH2)CH3)*": "Al to 3 Al and 1 Ta", "CH3O*": "O to 2 Al"}, "along_the_path": {"before": {"eV_against_the_top_on_the_structures_mesh": -0.76, "parting_Al1–O19_Å": 1.87, "bonded": "Al to 4 Al and 1 Ta; O to 1 Al"}, "top": {"eV_against_the_top_on_the_structures_mesh": 0.0, "parting_Al1–O19_Å": 2.54, "bonded": "Al to 2 Al and 1 Ta; O to 2 Al"}, "after": {"eV_against_the_top_on_the_structures_mesh": -0.1, "parting_Al1–O19_Å": 3.44, "bonded": "Al to 4 Al and 1 Ta; O to 2 Al"}}, "at_the_top": {"bonds_to_the_slab_Å": {"Al1–Al(s)": [2.67, 2.77], "Al1–Ta(s)": [2.68], "O19–Al(s)": [1.93, 2.12]}, "own_bonds_Å": {"Al1–C2": 2.0, "C2–C5": 1.54, "C5–C7": 1.53, "C5–C11": 1.53, "C15–O19": 1.45}, "bader_charge_e": -0.72, "bader_charges_e": {"Al1": 0.97, "C2": -0.67, "C5": 0.09, "C7": 0.02, "C11": 0.01, "C15": 0.43, "O19": -1.44}, "work_function_eV": {"clean": 4.01, "with_it": 3.59}, "d_band_centre_of_the_bonded_atoms_when_clean_eV": 0.47, "largest_move_of_a_slab_atom_Å": 0.17, "wavenumbers_cm-1": "122i 36 53 67 84 97 123 134 160 173 199 219 237 253 282 341 352 367 476 572 651 784 894 935 941 942 993 1006 1128 1135 1152 1158 1181 1287 1315 1343 1359 1391 1405 1423 1432 1436 1441 1444 1452 2871 2889 2900 2912 2913 2956 2966 2971 2988 2993 2999 3026", "structure_Å": "Al1 0.00 0.00 1.35; C2 -0.22 0.18 3.33; H3 0.64 -0.30 3.83; H4 -0.10 1.26 3.51; C5 -1.54 -0.30 3.97; H6 -1.51 0.00 5.04; C7 -1.69 -1.82 3.94; H8 -2.63 -2.14 4.40; H9 -0.87 -2.32 4.47; H10 -1.69 -2.20 2.90; C11 -2.76 0.38 3.34; H12 -2.66 1.47 3.35; H13 -2.89 0.06 2.29; H14 -3.68 0.12 3.88; C15 1.92 -2.60 2.68; H16 0.94 -2.67 3.18; H17 2.64 -2.12 3.35; H18 2.26 -3.61 2.42; O19 1.79 -1.79 1.47; Ta(s) -0.69 -0.09 -1.23; Al(s) 0.66 -2.32 0.00; Al(s) 0.72 2.23 0.06; Al(s) 3.34 -2.15 0.07"}}, "run_times": ["a search for a fragment's poses with the learned potential PET-MAD (103 atoms): 1,104 s on 16 vCPUs (AMD EPYC).", "a search for a step's saddles with the learned potential PET-MAD (103 atoms): 937 s on 16 vCPUs (AMD EPYC).", "rev-vdW-DF2 search for a saddle and its ends in our DFT code, with the learned potential PET-MAD choosing the steps, 2 runs (103 atoms): 284 to 1,096 s each on 16 vCPUs (Intel Xeon).", "rev-vdW-DF2 relaxation of a slab in our DFT code (84 atoms): 35 s on 16 vCPUs (AMD EPYC).", "rev-vdW-DF2 single point on a slab in our DFT code, with a search for lower electronic states, 3 runs (84 to 103 atoms): 17 to 254 s each on 16 vCPUs (AMD EPYC).", "r²SCAN+rVV10 single point on a slab in our DFT code, with a search for lower electronic states, 2 runs (84 to 103 atoms): 101 to 137 s each on 16 vCPUs (AMD EPYC).", "optB88-vdW single point on a slab in our DFT code, with a search for lower electronic states, 2 runs (84 to 103 atoms): 38 to 90 s each on 16 vCPUs (AMD EPYC).", "RPBE single point on a slab in our DFT code, with a search for lower electronic states, 2 runs (84 to 103 atoms): 43 to 50 s each on 16 vCPUs (AMD EPYC).", "searches for saddles and their ends with a learned potential, and not DFT (103 atoms): 18 s on one shared H100.", "rev-vdW-DF2 force constants of an adsorbate by finite differences in our DFT code, 4 runs (103 atoms): 498 to 887 s each on 16 vCPUs (AMD EPYC)."]}